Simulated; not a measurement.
{"material": "ZrSe₂ on HfSe₂", "family": "stacked monolayers of transition-metal dichalcogenides", "design": {"first": "HfSe2", "second": "ZrSe2"}, "what": "The band offsets of one monolayer on another. The barrier for an electron is the second sheet's conduction edge less the first's, and for a hole the first's valence edge less the second's. Where a sheet's two faces are of different elements, the one named last faces the other sheet. A polar sheet's free structure may be given either way up. No sheet's stability was tested. Structures are Cartesian, in Å.", "method": "Each free sheet is relaxed in r²SCAN+rVV10 within its structure type, after a rough relaxation in PBEsol. Its band edges against the vacuum are HSE06's, with r²SCAN's shift by spin–orbit coupling. A slightly strained common cell, relaxed in r²SCAN+rVV10, adds the dipole that joining makes. It stands for a twisted or incommensurate stack, on which the spacing and binding depend. The sheets' mixing of states and screening of each other are left out, as are excitons, and an alloy is one ordered cell. All is in VASP, without spin polarisation.", "check_against_measurements": {"summary": "Five measured barriers for electrons, all between dichalcogenides of Mo, W or Pt, were missed by 0.07 eV on average, and the difference between two that share a sheet by 0.13 eV, against 0.29 for predicting no change. Three are differences of excitons' energies that neglect their binding, so are probably too small (Baranowski 2017, Catanzaro 2023, Zhao 2024), one is converted from a valence offset (Li 2021, with Goryca 2019's gaps), and the only one from tunnelling spectra was missed by 0.26 eV (Zhang 2025). No polar sheet, no sheet of Zr, Hf or Pd, and no gap or binding energy was checked.", "properties": {"barrier for electrons": {"bar": "missed, with only five measured junctions and four independent changes, where it asks for six of each (their error in a change was 0.13 eV, against 0.29 for predicting none)", "least_change_taken_as_resolved": "0.3 eV"}}, "failed": {"barrier for holes": "an error in a change of 1.12 eV, against a bar of 0.35 and 1.07 for predicting no change, mostly through three doubtful measurements among nine"}}, "caution": "Some of these results are doubtful; see the notes after them.", "first": {"name": "HfSe2", "formula": "HfSe2", "structure_type": "octahedra, like CdI₂", "edges_against_the_facing_vacuum_eV": {"r2SCAN": {"valence": -5.887, "conduction": -4.928}, "HSE06": {"valence": -6.115, "conduction": -4.794}, "HSE06_with_spin_orbit_shift": {"valence": -5.924, "conduction": -4.792}}, "edges_in_this_cell's_zone": ["Γ", "M"], "gap_eV": 1.132, "least_direct_gap_eV": 2.052, "vacuum_rise_from_far_to_facing_side_eV": -0.0, "before_relaxing": {"symbols": ["Se", "Hf", "Se"], "cell": [[3.861, 0.0, 0.0], [-1.9305, 3.343724, 0.0], [0.0, 0.0, 17.046895]], "positions": [[-0.0, 2.229149, 7.0], [0.0, 0.0, 8.523448], [1.9305, 1.114575, 10.046895]]}, "relaxed": {"symbols": ["Se", "Hf", "Se"], "cell": [[3.752469, 0.0, 0.0], [-1.876235, 3.249734, 0.0], [0.0, 0.0, 17.114778]], "positions": [[-0.0, 2.166489, 7.0], [-0.0, 0.0, 8.557389], [1.876235, 1.083245, 10.114778]]}}, "second": {"name": "ZrSe2", "formula": "ZrSe2", "structure_type": "octahedra, like CdI₂", "edges_against_the_facing_vacuum_eV": {"r2SCAN": {"valence": -5.984, "conduction": -5.126}, "HSE06": {"valence": -6.212, "conduction": -4.981}, "HSE06_with_spin_orbit_shift": {"valence": -6.053, "conduction": -4.978}}, "edges_in_this_cell's_zone": ["Γ", "M"], "gap_eV": 1.075, "least_direct_gap_eV": 1.757, "vacuum_rise_from_far_to_facing_side_eV": -0.0, "before_relaxing": {"symbols": ["Se", "Zr", "Se"], "cell": [[3.8896, 0.0, 0.0], [-1.9448, 3.368492, 0.0], [0.0, 0.0, 17.069465]], "positions": [[0.0, 2.245662, 7.0], [0.0, 0.0, 8.534733], [1.9448, 1.122831, 10.069465]]}, "relaxed": {"symbols": ["Se", "Zr", "Se"], "cell": [[3.796468, 0.0, 0.0], [-1.898234, 3.287837, 0.0], [0.0, 0.0, 17.132523]], "positions": [[-0.0, 2.191892, 7.0], [-0.0, 0.0, 8.566262], [1.898234, 1.095946, 10.132523]]}}, "alignment": "type II, with electrons in ZrSe₂ and holes in HfSe₂, 0.98 eV apart", "barriers_from_first_into_second_eV": {"electron": -0.154, "hole": 0.097}, "stack": {"principal_strains": [[0.0059, 0.0059], [-0.0058, -0.0058]], "spacing_A": 3.423, "rigid_binding_meV_per_A2": 13.79, "rise_of_second_sheet_by_the_dipole_eV": 0.032, "before_relaxing": {"symbols": ["Se", "Hf", "Se", "Se", "Hf", "Se", "Se", "Hf", "Se", "Se", "Hf", "Se", "Se", "Hf", "Se", "Se", "Hf", "Se", "Se", "Hf", "Se", "Se", "Zr", "Se", "Se", "Zr", "Se", "Se", "Zr", "Se", "Se", "Zr", "Se", "Se", "Zr", "Se", "Se", "Zr", "Se", "Se", "Zr", "Se"], "cell": [[9.986475, 0.0, 0.0], [4.993237, 8.64854, 0.0], [0.0, 0.0, 23.523301]], "positions": [[9.986475, 5.765693, 7.0], [8.559836, 7.413034, 8.557389], [7.846516, 5.353857, 10.114778], [3.566598, 4.530188, 7.0], [12.126434, 6.177528, 8.557389], [11.413114, 4.118352, 10.114778], [7.133196, 3.294682, 7.0], [5.706557, 4.942023, 8.557389], [4.993237, 2.882846, 10.114778], [10.699794, 2.059176, 7.0], [9.273155, 3.706517, 8.557389], [8.559836, 1.64734, 10.114778], [4.279917, 0.823671, 7.0], [2.853279, 2.471011, 8.557389], [2.139959, 0.411835, 10.114778], [12.839753, 8.236705, 7.0], [6.419877, 1.235506, 8.557389], [10.699794, 7.824869, 10.114778], [6.419876, 7.001199, 7.0], [0.0, 0.0, 8.557389], [4.279918, 6.589363, 10.114778], [12.436434, 5.523857, 16.523301], [11.723114, 7.583034, 14.957039], [10.296475, 5.935693, 13.390778], [8.869836, 4.288352, 16.523301], [8.156516, 6.347528, 14.957039], [6.729877, 4.700187, 13.390778], [1.736639, 1.81734, 16.523301], [11.009795, 3.876517, 14.957039], [9.583156, 2.229176, 13.390778], [5.303238, 3.052846, 16.523301], [4.589918, 5.112023, 14.957039], [3.163279, 3.464682, 13.390778], [8.156516, 0.581835, 16.523301], [7.443197, 2.641011, 14.957039], [6.016557, 0.99367, 13.390778], [9.583156, 7.994869, 16.523301], [3.876598, 1.405506, 14.957039], [7.443197, 8.406704, 13.390778], [6.016557, 6.759363, 16.523301], [0.31, 0.17, 14.957039], [13.863073, 7.171199, 13.390778]]}, "relaxed": {"symbols": ["Se", "Hf", "Se", "Se", "Hf", "Se", "Se", "Hf", "Se", "Se", "Hf", "Se", "Se", "Hf", "Se", "Se", "Hf", "Se", "Se", "Hf", "Se", "Se", "Zr", "Se", "Se", "Zr", "Se", "Se", "Zr", "Se", "Se", "Zr", "Se", "Se", "Zr", "Se", "Se", "Zr", "Se", "Se", "Zr", "Se"], "cell": [[9.986475, 0.0, 0.0], [4.993237, 8.64854, 0.0], [0.0, 0.0, 23.672606]], "positions": [[9.98691, 5.765825, 7.0], [8.560364, 7.412721, 8.548895], [7.85011, 5.355981, 10.096255], [3.566542, 4.529243, 7.001323], [12.125586, 6.177147, 8.549454], [11.411716, 4.118536, 10.100792], [7.132779, 3.294776, 7.001512], [5.707116, 4.941326, 8.548499], [4.994352, 2.883236, 10.102707], [10.699195, 2.059745, 7.001224], [9.273588, 3.706718, 8.549398], [8.55629, 1.644824, 10.09508], [4.280322, 0.824162, 7.001585], [2.85327, 2.472288, 8.548712], [2.137812, 0.416078, 10.08814], [12.839429, 8.236612, 7.001389], [6.419293, 1.23522, 8.548071], [10.699406, 7.82422, 10.100398], [6.420196, 7.001096, 7.001427], [-0.000326, 0.00032, 8.548763], [4.282416, 6.585917, 10.087869], [12.435861, 5.523257, 16.671883], [11.722076, 7.58317, 15.095276], [10.295564, 5.935275, 13.512719], [8.869694, 4.289226, 16.671841], [8.157239, 6.347032, 15.095609], [6.726666, 4.697399, 13.518455], [1.737002, 1.818167, 16.671702], [11.010237, 3.87619, 15.095835], [9.587096, 2.230624, 13.519617], [5.302938, 3.052454, 16.672606], [4.590417, 5.11129, 15.094179], [3.163701, 3.46498, 13.514499], [8.156001, 0.58223, 16.671799], [7.442832, 2.640606, 15.093454], [6.016515, 0.995549, 13.513676], [9.584283, 7.994644, 16.672343], [3.877432, 1.406407, 15.094173], [7.445195, 8.402854, 13.527504], [6.016349, 6.758708, 16.671994], [0.309963, 0.17013, 15.093435], [13.860821, 7.174605, 13.526827]]}}, "notes_on_the_results": {"warnings": ["One barrier is too near zero for this method to settle the type of alignment."]}, "run_times": ["r²SCAN+rVV10 relaxation of a free sheet in VASP, on 9×9 k-points (3 atoms): 416 s on 16 vCPUs (AMD EPYC).", "r²SCAN and HSE06 bands of a free sheet in VASP, on 12×12 k-points, 2 runs (3 atoms): 106 to 206 s each on 16 vCPUs (AMD EPYC, Intel Xeon).", "r²SCAN bands of a free sheet with spin–orbit coupling in VASP, on 24×24 k-points, 2 runs (3 atoms): 168 to 241 s each on 16 vCPUs (AMD EPYC).", "r²SCAN+rVV10 relaxation of a free sheet in VASP, on 8×8 k-points (3 atoms): 303 s on 16 vCPUs (Intel Xeon).", "r²SCAN+rVV10 search for the stack's spacing in VASP, on 3×3 k-points (42 atoms): 1,703 s on 16 vCPUs (AMD EPYC).", "r²SCAN+rVV10 relaxation of the stack in VASP, on 3×3 k-points (42 atoms): 1,497 s on 16 vCPUs (AMD EPYC).", "r²SCAN+rVV10 energy and dipole of the stack in VASP, on 3×3 k-points (42 atoms): 813 s on 16 vCPUs (AMD EPYC).", "r²SCAN+rVV10 energy and dipole of the stack's lower sheet in VASP, on 3×3 k-points (21 atoms): 744 s on 16 vCPUs (AMD EPYC).", "r²SCAN+rVV10 energy and dipole of the stack's upper sheet in VASP, on 3×3 k-points (21 atoms): 511 s on 16 vCPUs (AMD EPYC)."]}